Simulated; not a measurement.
{"formula": "CaPd3P", "space_group": "Aea2", "property": "Seebeck coefficient against doping and temperature", "of": {"carriers": "holes"}, "method": {"name": "Boltzmann equation at a constant relaxation time, on r²SCAN's bands with spin–orbit coupling", "program": "The DFT code and BoltzTraP2 26.3.1", "known_error": "In our tests on six undoped semimetals at 300 K, it had the wrong sign in four, and missed the measured coefficients by 9 to 177 μV/K. In later tests with the DFT code on ScAs and WSi₂, whose bands overlap by over 1 eV, it had the right signs, and missed their small coefficients by up to 7 μV/K. Our only test on a doped crystal whose bands overlap by over 0.1 eV in r²SCAN was Cu₃SbSe₄, which is really a semiconductor, and there it missed measured coefficients by up to 340 μV/K."}, "notes": ["Each mass is that of one parabolic band with as many holes and the same conductivity or Seebeck coefficient. Those are of the holes alone, and count the undoped crystal's own among them.", "The values without an axis are for grains of all orientations side by side.", "While one sign of carrier conducts, the coefficient depends on how the relaxation time changes with energy, and not on its length. The second set of values has scattering in proportion to the density of states, which in doped crystals missed measurements by more, nearly always falling short, and sometimes had the wrong sign. Among undoped semimetals it had the measured sign in CoSi, NbP, NbAs, TaAs and ScAs, but on r²SCAN's bands not in Fe₂VAl.", "Doping only moves the Fermi level in the static crystal's bands, which is crude at 10²¹ per cm³. Phonon drag and polarons are left out, and whether the crystal can be so doped or so heated isn't calculated."], "caution": "Some of these results are doubtful; see the notes after them.", "structure": {"cell": {"a": 8.895, "b": 9.136, "c": 8.773}, "sites": [["Ca", "4a", 0, 0, 0], ["Ca", "4a", 0, 0, 0.449], ["Pd", "8b", 0.0434, 0.219, 0.7096], ["Pd", "8b", 0.2161, 0.2524, 0.9809], ["Pd", "8b", 0.2221, 0.4497, 0.2298], ["P", "8b", 0.1946, 0.1865, 0.2399]], "relaxed_in": "r²SCAN", "starting_structure": "a calculated one from the Open Quantum Materials Database"}, "values": {"seebeck_coefficient_microvolt_per_K": null}, "ground_state": {"method": "r²SCAN", "program": "dft", "energy_above_hull_meV_per_atom": 0, "magnetic_order": "none"}, "notes_on_the_results": {"notes": ["The interpolation misses further points by about 14 meV, which is more than our check allows. So the figures are only a guide, and aren't counted as this crystal's values.", "The undoped crystal's own electrons and holes change the coefficient by 10 μV/K or more up to 10²¹ per cm³ at 300 K, up to 10²¹ at 600 K and up to 10²¹ at 900 K, and the second set's often at heavier doping and lower temperature too. Those values, of which some even have their sign reversed, hang on the overlap, and on giving electrons and holes the same relaxation time. r²SCAN can close a real gap.", "The bands have an overlap of 0.78 eV, against an overlap of 0.76 eV without spin–orbit coupling. A narrow gap or an overlap can change much with the method, and these results with it.", "Within 0.3 eV of their top, the valence bands have maxima at a point near k = (0.35, 1, 0) (2 valleys, in one spin–orbit branch) and at a point near k = (0.33, 1, 0) (2 valleys, in one spin–orbit branch, 0.02 eV lower). Here k is in the reciprocal axes of the conventional cell. Valleys with a barrier of under 15 meV between them count as one. Where the coupling parts the spins, a valley that is named for a point may lie beside it.", "BoltzTraP2 interpolated the bands from 677 k-points that symmetry leaves distinct, and misses further points in and around the overlap by about 14 meV.", "If the real crystal has a gap, even HSE06 may leave it too narrow or closed, since the structure was relaxed without one, which can move the bonds that set it.", "The undoped values hang on the overlap, and the coefficient above all on the assumption that electrons and holes have the same relaxation time. At 300 K the two sets disagree even in its sign, so the bands alone don't settle it.", "No doping that was calculated gives the coefficient the carriers' own sign, so they have no power factor."]}, "run_times": {"this_property": ["r²SCAN+SOC single point with band energies, 7 runs (20 atoms, 150 k-points): from 2.7 min (bands at 26 k-points) to 7.8 min (bands at 126 k-points) on 16 vCPUs (Intel Xeon), summing to 40 min.", "BoltzTraP2, band interpolation and Boltzmann transport (20 atoms, 36 bands, 677 irreducible k-points): 17 s on 4 vCPUs (AMD EPYC).", "BoltzTraP2, band interpolation and search for valleys (20 atoms, 36 bands, 677 irreducible k-points): 10 s on 4 vCPUs (AMD EPYC).", "Together these used 11 vCPU-hours."]}}